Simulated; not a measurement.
{"step": "SiCl2* → SiCl* + Cl*", "face": "NiSi₂(111)", "about": "Part of a network of reactions for the thermal atomic layer deposition of NiSi2 on itself. The slab was cut from the crystal at rev-vdW-DF2's lattice (a = 5.437 Å), and is 10.9 Å thick, with its lowest 50% of atoms held and Si outermost. In rev-vdW-DF2 it had the lowest surface energy of 18 endings of 9 low-index faces that aren't polar, each in its smallest cell, at chemical potentials midway between those of the film's equilibria with its two neighbouring solids. In rev-vdW-DF2's tests of this slab with Cl, CO and an adatom, a finer k-mesh than the energies' moved an energy of adsorption by up to 0.02 eV (2.5%), a wider cell (where the site was the same) by 0.009 eV (1.1%), and more held layers by 0.01 eV (1.2%), where the percentages are of those energies' mean size.", "method": "Plane-wave PAW DFT in our DFT code. rev-vdW-DF2 made the structures and vibrations, from starts that learned potentials proposed, and r²SCAN+rVV10, optB88-vdW and RPBE are single points on those structures. optB88-vdW is close kin to rev-vdW-DF2, so their agreement shows little, and RPBE has no dispersion, so it binds large fragments too weakly. A star marks what is adsorbed. Each fragment is alone in its cell on a clean face, where a film that grows is crowded and rough. Energies are electronic, with no zero-point energy unless they say so. The slab is Ni36Si72, with its lowest 54 atoms held, in a cell of 1.15 nm² by 27.5 Å, with a dipole correction. Its k-mesh is 2×2 shifted for structures and 3×3 shifted for energies, which are extrapolated from a Gaussian smearing of 0.2 eV. Each energy had a search for lower electronic states. rev-vdW-DF2's also tested for a magnet, and the other methods have spin only where it found one. Wavenumbers are with the slab held still, so by the reduced mass the stretch of a bond to one of its atoms is too low, by up to about half where that atom is much the lighter. Reactants and products are each at their lowest found, and apart, from runs that aren't among those timed here. Free molecules and solids were relaxed in rev-vdW-DF2 too, in cells and meshes of their own, and each method has one cutoff for them and the slab. Atoms count as bonded within 1.22 times the sum of their covalent radii plus 0.1 Å, and hollows of different stacking aren't told apart.", "search": "The learned potential PET-MAD began 18 scans and 40 guesses with the bonds half made, and refined the lowest, which it also tried at 24 other places. Another learned potential climbed from 32 copies of the lowest tops. DFT tried 2 of the lowest paths, and a lower one may exist. Moves between sites and conformers are taken to be faster than the step. One calculator jumped between all these structures, which is the likely cause of any warning on its trajectory's energy.", "known_errors": ["Against 15 barriers of small molecules on Ru, Rh, Ir and NiAl, derived from measurements (three are those of functionals that match molecular beams, one of them RPBE), the mean absolute error was 0.41 eV (46% of the mean size) in rev-vdW-DF2, 0.50 (55%) in r²SCAN+rVV10, 0.35 (39%) in optB88-vdW and 0.16 (18%) in RPBE. On average rev-vdW-DF2 put the 7 from the gas 0.56 eV (77%) too low, the 5 splittings on the surface 0.29 eV (31%) too low and the 3 recombinations 0.28 eV (22%) too high. In rev-vdW-DF2, 29 differences between them of over 0.2 eV (0.87 on average) were 58% off, and 86% had the right sign. So rev-vdW-DF2 missed our pass mark (0.2 eV and 25%, with differences under 50% off and 85% right in sign). RPBE met it. Trends between faces are barely tested. No measured case had a halogen, a precursor or a large ligand, or was on Mo or a silicide.", "A random 162 steps were searched again on PET-MAD alone, about three times as hard and from another seed. In rev-vdW-DF2 its top was over 0.1 eV lower (about 14% of a typical barrier) in 24, and that much higher in 11. Only 10 of the lower ones were converged saddles that lead to the products, and those were at most 0.5 eV lower.", "As a test of the program alone, VASP made r²SCAN+rVV10 single points on the same structures for 1099 steps of smaller fragments without spin. Its barriers differed from our DFT code's by a mean 0.004 eV (0.6% of their mean size), and by at most 0.03."], "outcome": "The top is a saddle that was converged on DFT's forces, with a negative curvature along its mode. DFT relaxations from its two sides gave the structures before and after it. Those could stop at 0.05 eV/Å, so either may be a shelf and no true minimum.", "top_above_the_reactants_eV": {"rev-vdW-DF2": 0.19, "r²SCAN+rVV10": 0.22, "optB88-vdW": 0.22, "RPBE": 0.22, "range": "0.03 eV, 14% of their mean size (0.03 eV without RPBE)"}, "top_above_the_free_molecule_eV": {"rev-vdW-DF2": -1.57, "r²SCAN+rVV10": -1.81, "optB88-vdW": -1.56, "RPBE": -0.97, "range": "0.84 eV, 57% of their mean size (0.25 eV without RPBE)", "signs": "agree"}, "reaction_energy_eV": {"rev-vdW-DF2": -0.21, "r²SCAN+rVV10": -0.26, "optB88-vdW": -0.19, "RPBE": -0.19, "range": "0.07 eV, 33% of their mean size (0.07 eV without RPBE)", "signs": "agree"}, "rates": {"about": "By transition-state theory, at kT/h over the highest in free energy of the top and the two sides, with no tunnelling, diffusion or count of equivalent paths. Where two fragments meet, a constant is per site, and is to be multiplied by both coverages. The adsorbate's atoms vibrate harmonically on a rigid slab, with imaginary modes and those under 50 cm⁻¹ raised to that, which understates the entropy of what is loosely bound.", "°C": [200, 300, 400], "forward": {"rev-vdW-DF2_zero_point_change_to_the_top_eV": -0.02, "rev-vdW-DF2_prefactor_over_the_top_at_300_°C_per_s": "3.2e+12", "log10_rate_constant_per_s": {"rev-vdW-DF2": [10.7, 11.0, 11.2], "r²SCAN+rVV10": [10.4, 10.7, 11.0], "optB88-vdW": [10.3, 10.7, 11.0], "RPBE": [10.3, 10.7, 11.0], "range": [0.4, 0.3, 0.2], "range_without_RPBE": [0.4, 0.3, 0.2]}}, "backward": {"rev-vdW-DF2_zero_point_change_to_the_top_eV": 0.0, "rev-vdW-DF2_prefactor_over_the_top_at_300_°C_per_s": "1.4e+12", "log10_rate_constant_per_s": {"rev-vdW-DF2": [8.0, 8.7, 9.2], "r²SCAN+rVV10": [7.1, 8.0, 8.6], "optB88-vdW": [7.8, 8.6, 9.1], "RPBE": [7.9, 8.6, 9.2], "range": [0.9, 0.7, 0.6], "range_without_RPBE": [0.9, 0.7, 0.6]}}, "from_the_gas": {"about": "Of an ideal gas that is trapped at every collision, and then either leaves or takes this step, on 15 sites a nm².", "collisions_per_site_and_s_at_10_Pa": [8100.0, 7400.0, 6800.0], "log10_chance_per_collision": {"rev-vdW-DF2": [0.0, 0.0, 0.0], "r²SCAN+rVV10": [0.0, 0.0, 0.0], "optB88-vdW": [0.0, 0.0, 0.0], "RPBE": [0.0, 0.0, 0.0], "range": [0.0, 0.0, 0.0], "range_without_RPBE": [0.0, 0.0, 0.0]}}}, "in_rev-vdW-DF2": {"apart": {"SiCl2*": "Si to 2 Si", "Cl*": "Cl to 1 Si", "SiCl*": "Si to 1 Ni and 2 Si"}, "along_the_path": {"before": {"eV_against_the_top_on_the_structures_mesh": -0.2, "parting_Si2–Cl3_Å": 2.1, "bonded": "Si to 2 Si"}, "top": {"eV_against_the_top_on_the_structures_mesh": 0.0, "parting_Si2–Cl3_Å": 2.41, "bonded": "Si to 2 Si; Cl to 1 Si"}, "after": {"eV_against_the_top_on_the_structures_mesh": -0.39, "parting_Si2–Cl3_Å": 3.85, "bonded": "Si to 1 Ni and 2 Si; Cl to 1 Si"}}, "at_the_top": {"bonds_to_the_slab_Å": {"Si2–Si(s)": [2.41, 2.41], "Cl3–Si(s)": [2.42]}, "own_bonds_Å": {"Cl1–Si2": 2.07, "Si2–Cl3": 2.41}, "bader_charge_e": -0.38, "bader_charges_e": {"Cl1": -0.72, "Si2": 0.97, "Cl3": -0.63}, "work_function_eV": {"clean": 4.74, "with_it": 4.93}, "largest_move_of_a_slab_atom_Å": 0.15, "wavenumbers_cm-1": "92i 58 63 84 118 157 260 292 523", "structure_Å": "Cl1 0.00 0.00 3.42; Si2 -0.89 0.51 1.61; Cl3 -2.88 1.66 2.33; Si(s) -1.59 -1.20 0.08; Si(s) 0.24 1.98 0.08; Si(s) -3.50 2.02 0.02"}}, "notes": ["No barrier was sought between the gas and its adsorbed state."], "run_times": ["a search for a fragment's poses with the learned potential PET-MAD (111 atoms): 770 s on 16 vCPUs (AMD EPYC).", "a search for a step's saddles with the learned potential PET-MAD (111 atoms): 1,442 s on 16 vCPUs (AMD EPYC).", "rev-vdW-DF2 search for a saddle and its ends in our DFT code, with the learned potential PET-MAD choosing the steps, 2 runs (111 atoms): 529 to 1,345 s each on 16 vCPUs (AMD EPYC, Intel Xeon).", "rev-vdW-DF2 relaxation of a slab in our DFT code (108 atoms): 33 s on 16 vCPUs (AMD EPYC).", "rev-vdW-DF2 single point on a slab in our DFT code, with a search for lower electronic states, 3 runs (108 to 111 atoms): 26 to 515 s each on 16 vCPUs (AMD EPYC).", "r²SCAN+rVV10 single point on a slab in our DFT code, with a search for lower electronic states, 2 runs (108 to 111 atoms): 128 to 237 s each on 16 vCPUs (AMD EPYC).", "optB88-vdW single point on a slab in our DFT code, with a search for lower electronic states, 2 runs (108 to 111 atoms): 47 to 81 s each on 16 vCPUs (AMD EPYC).", "RPBE single point on a slab in our DFT code, with a search for lower electronic states, 2 runs (108 to 111 atoms): 45 to 70 s each on 16 vCPUs (AMD EPYC).", "searches for saddles and their ends with a learned potential, and not DFT (111 atoms): 11 s on one shared H100.", "rev-vdW-DF2 force constants of an adsorbate by finite differences in our DFT code (111 atoms): 417 s on 16 vCPUs (AMD EPYC)."]}